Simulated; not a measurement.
{"formula": "MgB4", "space_group": "Pnma", "property": "relaxed structure and ground state", "method": {"name": "vdW-DF-cx", "program": "VASP 6.6.1", "in_general": "The crystal is relaxed with density functional theory in VASP, a plane-wave PAW code, using vdW-DF-cx, a nonlocal van der Waals functional, with spin. DFT starts from a learned potential's guess (PET-MAD or PET-OMat) where that lies near the starting structure, and from the starting structure too where the guess goes far. A few collinear magnetic orders are tried wherever a moment survives, and the relaxation keeps the starting symmetry unless such an order lowers it. All this is at 0 K, for perfectly ordered crystals, without zero-point energy, spin–orbit coupling or a Hubbard U. VASP gives the energies, forces and stresses, and our own optimiser moves the atoms and the cell, with the stress corrected for the finite cutoff."}, "values": {"volume_Å3_per_atom": 8.95, "density_g_per_cm3": 2.51, "formation_energy_eV_per_atom": -0.145, "band_gap_eV": 0.34, "least_direct_gap_eV": 0.77, "magnetic_order": "none"}, "structure": {"cell": {"a": 5.456, "b": 4.399, "c": 7.461}, "sites": [["Mg", "4c", 0.0507, 0.25, 0.1378], ["B", "4c", 0.0553, 0.25, 0.6465], ["B", "4c", 0.2216, 0.25, 0.8457], ["B", "8d", 0.1335, 0.0581, 0.4364]], "relaxed_in": "vdW-DF-cx", "starting_structure": "a measured one from the Crystallography Open Database", "before_relaxation": {"space_group": "Pnma", "cell": {"a": 5.464, "b": 4.428, "c": 7.472}, "sites": [["Mg", "4c", 0.051, 0.25, 0.136], ["B", "4c", 0.059, 0.25, 0.646], ["B", "4c", 0.225, 0.25, 0.843], ["B", "8d", 0.13, 0.058, 0.434]]}}, "measured": ["Measured at an unlisted temperature: a = 5.464 Å, b = 4.428 Å and c = 7.472 Å (Comptes Rendus Hebdomadaires des Seances de l'Academie des Sciences, Serie C, Sciences Chimiques 275, 41, 1972; COD 1511477). The relaxed volume is 0.9% smaller. In the measured cell, the relaxed fractional coordinates put every atom within 0.03 Å of its measured place."], "notes_on_the_results": {"notes": ["Relaxed MgB₄: space group Pnma, 20 atoms in the primitive cell, 8.95 Å³ per atom, 2.51 g/cm³", "Neighbours: Mg has 11 B at 2.37 to 2.79 Å [2 more B at 2.96 Å]. B1 has 6 B at 1.74 to 1.83 Å and 2 Mg at 2.79 Å. B2 has 4 B (2 at 1.71, 1 at 1.74 and 1 at 1.82 Å) and 3 Mg (1 at 2.37 and 2 at 2.66 Å). B3 has 5 B at 1.69 to 1.83 Å and 3 Mg (1 at 2.43, 1 at 2.49 and 1 at 2.66 Å). The shortest Mg–Mg distance is 3.06 Å.", "Formation energy: −0.145 eV per atom, from hcp Mg (space group P6_3/mmc) and α-rhombohedral B (space group R-3m).", "Magnetism: no moments survive from a start with parallel spins.", "Band gap (vdW-DF-cx): 0.34 eV, indirect, from Γ to a point near k = (0.33, 0, 0.46). The least direct gap is 0.77 eV, at a point near k = (0, 0, 0.19). Here k is in the reciprocal axes of the conventional cell."]}, "run_times": {"this_calculation": ["VASP, vdW-DF-cx single point, 2 runs (20 atoms): 36 s (36 k-points, spin-polarised, light settings) and 50 s (120 k-points) on 32 vCPUs (AMD EPYC).", "The learned potential PET-OMat, finite-difference Hessian to precondition DFT's relaxation (20 atoms): 9 s on 4 vCPUs (AMD EPYC).", "VASP, vdW-DF-cx relaxation (20 atoms, 72 k-points, 5 steps): 2.2 min on 32 vCPUs (AMD EPYC).", "VASP, vdW-DF-cx single point with band energies (20 atoms, 120 k-points, bands at 172 k-points): 1.9 min on 32 vCPUs (AMD EPYC).", "Together these used 3.0 vCPU-hours."]}}